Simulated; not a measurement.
{"formula": "La6RhSb2", "space_group": "P-62m", "property": "plasma frequency and Fermi velocity", "method": {"name": "r²SCAN+rVV10", "program": "The DFT code and BoltzTraP2 26.3.1", "known_error": "In our tests on 28 metals, its plasma frequencies missed the measured ones by 13% in the median and were mostly too high, most of all in the magnets Fe and FeSn, at 1.7 and 2.6 times the measured."}, "notes": ["BoltzTraP2 interpolated the bands from 880 irreducible k-points. The sums over the Fermi surface are at 300 K, without spin–orbit coupling. The plasma frequency is Drude's, unscreened. All electrons are taken to have one mean free path λ, which isn't calculated. Correlations that make electrons heavier are left out.", "These are the figures of the magnetic order that is given, and can change much with that order.", "The remaining notes are on the crystal's structure and ground state.", "r²SCAN+rVV10 can give a metal moments that are too large, or that the real one lacks, and can choose the wrong order."], "caution": "The crystal's structure or ground state is in some doubt; see the notes after the results.", "values": {"plasma_frequency_eV": 1.77, "rms_fermi_velocity_1e5_m_per_s": 2.02, "resistivity_times_mean_free_path_1e-16_ohm_m2": 34.8, "lowest_plasma_frequency_eV": 1.67, "highest_plasma_frequency_eV": 1.95, "resistivity_times_mean_free_path_along_best_axis_1e-16_ohm_m2": 28.3, "resistivity_times_mean_free_path_along_worst_axis_1e-16_ohm_m2": 39.3, "spin_polarisation_of_current_percent": 5}, "structure": {"cell": {"a": 8.734, "c": 4.211}, "sites": [["La", "3f", 0.4131, 0, 0], ["La", "3g", 0.7613, 0, 0.5], ["Rh", "1a", 0, 0, 0], ["Sb", "2d", "1/3", "2/3", 0.5]], "relaxed_in": "r²SCAN+rVV10", "starting_structure": "a calculated one from the Alexandria database"}, "ground_state": {"method": "r²SCAN+rVV10", "program": "dft", "energy_above_hull_meV_per_atom": 42, "magnetic_order": "ferromagnetic", "kind_of_order_is_decided_in_this_method": false}, "notes_on_the_results": {"notes": ["The plasma frequency is 1.67 eV in the ab plane and 1.95 along c, with a root mean square of 1.77.", "The resistivity times λ is 39.3 × 10⁻¹⁶ Ω m² in the ab plane and 28.3 along c, with a harmonic mean of 34.8.", "The mean plasma frequency is 1.28 eV for the majority spin and 1.22 eV for the minority spin, which add in squares. In these sums the two spins have 0.33 and 0.58 states per eV and atom, with root-mean-square velocities of 2.44 and 1.73 × 10⁵ m/s. With one relaxation time, the current's spin polarisation is 5%, in favour of the majority spin.", "The remaining notes are on the crystal's structure and ground state.", "The magnetic order is undecided, since the runs disagree on how the lowest states rank.", "In its magnetic order, a distortion strains the crystal by up to 0.5% and shifts atoms by up to 0.06 Å, which is averaged out in the structure that is given."]}, "run_times": {"this_property": ["r²SCAN+rVV10 single point with band energies, 7 runs (9 atoms, 360 k-points, spin-polarised): from 77 s (bands at 56 k-points) to 3.6 min (bands at 880 k-points) on 16 vCPUs (AMD EPYC), summing to 17 min.", "BoltzTraP2, band interpolation and Boltzmann transport, 4 runs (9 atoms): from 4 s (13 bands, 56 irreducible k-points) to 10 s (14 bands, 880 irreducible k-points) on 4 vCPUs (AMD EPYC), summing to 24 s.", "Together these used 4.6 vCPU-hours."]}}